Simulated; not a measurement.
{"formula": "Hf3Fe4P4", "space_group": "Immm", "property": "magnetic moments under pressure", "method": {"name": "r²SCAN, from cells of slightly less and more volume with the shape and atoms relaxed, at 0 K", "program": "dft", "known_error": "In our tests of r²SCAN on three strongly magnetic metals, the net moment's fall with pressure was within 12% of the measured one in two of them, but three times too small in YFe₂, and in 29 crystals whose d ln m/d ln V was 1 or more, another meta-GGA found no magnetic order in half, and typically differed by a factor of two in the rest."}, "notes": ["The values leave out spin–orbit coupling.", "The remaining notes are on the crystal's structure and ground state.", "r²SCAN puts the magnetic metals Cr, Fe and Co too low in energy beside many of their compounds, so one that has been made can seem unstable, most of all where that element is among its competing phases.", "r²SCAN can give a metal moments that are too large, or that the real one lacks, and can choose the wrong order."], "caution": "The crystal's structure or ground state is in some doubt; see the notes after the results.", "structure": {"cell": {"a": 3.502, "b": 6.996, "c": 12.439}, "sites": [["Hf", "2a", 0, 0, 0], ["Hf", "4j", 0.5, 0, 0.3812], ["Fe", "8l", 0, 0.3032, 0.3234], ["P", "4h", 0, 0.2127, 0.5], ["P", "4i", 0, 0, 0.2223]], "relaxed_in": "r²SCAN", "starting_structure": "a calculated one from the Alexandria database"}, "values": {"log_moment_slope_with_log_volume": 1.55, "hydrostatic_bulk_modulus_GPa": 164}, "ground_state": {"method": "r²SCAN", "program": "dft", "energy_above_hull_meV_per_atom": 72, "magnetic_order": "ferromagnetic", "kind_of_order_is_decided_in_this_method": false}, "notes_on_the_results": {"notes": ["With 2% less and more volume (steps of 0.02 in ln V), and the shape and atoms relaxed, in the same magnetic order, the pressure changes by +3.39 and −3.16 GPa, which is a bulk modulus of 164 GPa. Each 1% of volume changes a by 0.22%, b by 0.50% and c by 0.28%.", "The integral of the spin density's size, which is 0.94 μB per atom, changes by −3.19% when squeezed and by +3.00% when stretched, so d ln m/d ln V is 1.55. The net moment changes by −0.183 and +0.148 μB per formula unit.", "The remaining notes are on the crystal's structure and ground state.", "The magnetic order is undecided, since the lowest states are too close to rank with confidence."]}, "run_times": {"this_property": ["r²SCAN relaxation in a fixed cell, 8 runs (11 atoms, 648 k-points, spin-polarised): from 26 s (2 steps) to 78 s (4 steps) on 16 vCPUs, summing to 6.2 min."]}}